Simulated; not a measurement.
{"series": "The (102)[010] symmetric tilt boundary in rutile crystals", "what_changes": "the crystal", "about": "These values are gathered from the members' own records, and the series may have further members that aren't given here. A pair of members is compared in the methods that have both. The methods disagree on it if two put it in opposite orders, each by more than any stated margin, and it's otherwise too close to tell if one is within that margin. Signs are counted likewise. A percentage is null where the mean size is within the margin. Agreement between methods doesn't show that they're right.", "quantities": [{"quantity": "the boundary's energy, in J/m²", "methods_and_checks": [{"for": ["IrO2"], "about": "DFT at 0 K in the DFT code, on the lowest form that a search with potentials found, but for any that was set aside. The boundary has the crystal's own composition. The parted faces keep the boundary's repeat, with no larger reconstruction, and may keep part of the boundary. A larger repeat or a further search may find a weaker cut. Our energies of conducting compounds' boundaries have no lab check, as we found no usable measurement."}, {"for": ["SnO2", "TiO2"], "about": "DFT at 0 K in the DFT code, on the lowest form that a search with potentials found, but for any that was set aside. r²SCAN relaxed it, and HSE06 and PBEsol are single points, scaled to their own bulk volumes. The boundary has the crystal's own composition. The parted faces keep the boundary's repeat, with no larger reconstruction, and may keep part of the boundary. A larger repeat or a further search may find a weaker cut. Too few measurements could be compared to pass or fail our energies of oxides' boundaries. The mean error of r²SCAN was 0.83 J/m² for 2 loosely measured polycrystals, MgO and Al₂O₃ (45% of their size). Two or three ordered boundaries stood for each."}], "members": [{"member": "IrO2"}, {"member": "SnO2", "r²SCAN": 1.473, "HSE06": 1.505, "PBEsol": 1.326}, {"member": "TiO2", "note": "In our r²SCAN runs a stack of (101) twins, which is the α-PbO₂ structure, lies below rutile, so a boundary can gain by growing it.", "r²SCAN": 0.888, "HSE06": 0.909, "PBEsol": 0.811}]}, {"quantity": "the work of separation, in J/m²", "methods_and_checks": [{"for": ["IrO2"], "about": "DFT at 0 K in the DFT code, on the lowest form that a search with potentials found, but for any that was set aside. The boundary has the crystal's own composition. The parted faces keep the boundary's repeat, with no larger reconstruction, and may keep part of the boundary. A larger repeat or a further search may find a weaker cut. Our energies of conducting compounds' boundaries have no lab check, as we found no usable measurement."}, {"for": ["SnO2", "TiO2"], "about": "DFT at 0 K in the DFT code, on the lowest form that a search with potentials found, but for any that was set aside. r²SCAN relaxed it, and HSE06 and PBEsol are single points, scaled to their own bulk volumes. The boundary has the crystal's own composition. The parted faces keep the boundary's repeat, with no larger reconstruction, and may keep part of the boundary. A larger repeat or a further search may find a weaker cut. Too few measurements could be compared to pass or fail our energies of oxides' boundaries. The mean error of r²SCAN was 0.83 J/m² for 2 loosely measured polycrystals, MgO and Al₂O₃ (45% of their size). Two or three ordered boundaries stood for each."}], "members": [{"member": "IrO2"}, {"member": "SnO2", "r²SCAN": 2.54, "HSE06": 2.26, "PBEsol": 2.33}, {"member": "TiO2", "note": "In our r²SCAN runs a stack of (101) twins, which is the α-PbO₂ structure, lies below rutile, so a boundary can gain by growing it.", "r²SCAN": 1.84, "HSE06": 1.59, "PBEsol": 1.68}]}, {"quantity": "the excess volume, in Å³/Å²", "methods_and_checks": [{"for": ["IrO2"], "about": "DFT at 0 K in the DFT code, on the lowest form that a search with potentials found, but for any that was set aside. The boundary has the crystal's own composition. The parted faces keep the boundary's repeat, with no larger reconstruction, and may keep part of the boundary. A larger repeat or a further search may find a weaker cut. Our energies of conducting compounds' boundaries have no lab check, as we found no usable measurement."}, {"for": ["SnO2", "TiO2"], "about": "DFT at 0 K in the DFT code, on the lowest form that a search with potentials found, but for any that was set aside. r²SCAN relaxed it, and HSE06 and PBEsol are single points, scaled to their own bulk volumes. The boundary has the crystal's own composition. The parted faces keep the boundary's repeat, with no larger reconstruction, and may keep part of the boundary. A larger repeat or a further search may find a weaker cut. Too few measurements could be compared to pass or fail our energies of oxides' boundaries. The mean error of r²SCAN was 0.83 J/m² for 2 loosely measured polycrystals, MgO and Al₂O₃ (45% of their size). Two or three ordered boundaries stood for each."}], "members": [{"member": "IrO2"}, {"member": "SnO2", "r²SCAN": -0.01}, {"member": "TiO2", "note": "In our r²SCAN runs a stack of (101) twins, which is the α-PbO₂ structure, lies below rutile, so a boundary can gain by growing it.", "r²SCAN": 0.1}]}]}